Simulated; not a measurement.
{"formula": "Ca2SnO4", "space_group": "Imma", "property": "point defect", "of": {"defect": "interstitial O"}, "method": {"name": "r²SCAN supercell at one k-point, searched from several starting structures in PBEsol, corrected for its size, and set against HSE06's band edges", "program": "VASP 6.6.1, with our DFT code for the band edges and the permittivity, and pydefect 0.10.1 for the correction"}, "notes": ["Charges from 0 to −2 were calculated, in a supercell of 70 atoms whose images lie 9.5 Å apart. There, at one mean-value k-point, away from Γ, VASP relaxed nine defect structures with PBEsol, and then, with r²SCAN, the best at each charge that the defect held. A relaxation stops, often at its first step in the second functional, once it is predicted to gain under 4 meV more in the first or 8 meV in the second, and that gain is counted. One that runs out of steps may have up to 50 meV left. The size correction (after Kumagai and Oba) uses a static permittivity of 8.2 to 10.6 by axis.", "Only its likeliest places were calculated, so a lower one may have been missed. Only the nearest neighbours are listed, so longer bonds may be left out. HSE06 often makes so wide a gap too narrow, by a few tenths of an eV or, in the widest, by over 2 eV, so levels may lie further from one edge or both than is given, and one just inside the true gap may be missed. The edges' error also passes into the formation energies of charged states, and of those with a shallow or localised carrier.", "The remaining notes are on the crystal's structure and ground state.", "The gap in r²SCAN is typically 20 to 30% too narrow, by our tests."], "caution": "Some of these results are doubtful; see the notes after them.", "structure": {"cell": {"a": 6.474, "b": 6.645, "c": 9.523}, "sites": [["Ca", "4a", 0, 0, 0], ["Ca", "4e", 0, 0.25, 0.6114], ["Sn", "4c", 0.25, 0.25, 0.25], ["O", "8h", 0, 0.0373, 0.2486], ["O", "8i", 0.24, 0.25, 0.0364]], "relaxed_in": "r²SCAN", "starting_structure": "a guess, made by putting other elements into another crystal's structure, and relaxing or resizing it with learned potentials"}, "values": {"host_band_gap_eV": 3.74, "stable_charges": [0, -2], "further_charges_may_be_stable": true, "transition_levels": [{"charges": "0/-2", "above_valence_band_eV": 2.78, "below_conduction_band_eV": 0.96}], "formation_energy_with_fermi_level_at_valence_band_top_eV": {"0": 1.4, "-1": 4.68, "-2": 6.95}, "formation_energy_with_fermi_level_in_mid_gap_eV": 1.4, "growth_for_these_energies": {"favours_the_defect": "most", "chemical_potentials_from_elements_at_0_K_eV": {"O": -1.1}, "in_equilibrium_with": ["the phases into which the crystal would decompose, in its place", "O₂ gas at 1000 K and 1 bar"]}, "opposite_growth": {"chemical_potentials_from_elements_at_0_K_eV": {"O": -3.03}, "in_equilibrium_with": ["the phases into which the crystal would decompose, in its place", "elemental Sn", "solid CaO from the Materials Project", "solid CaSnO₃ from the Materials Project"], "adds_to_formation_energy_eV": 1.93}}, "ground_state": {"method": "r²SCAN", "program": "our DFT code", "energy_above_hull_meV_per_atom": 77, "magnetic_order": "none"}, "notes_on_the_results": {"notes": ["Aligned by the mean electrostatic potential, HSE06's valence-band top lies 0.78 eV below r²SCAN's, and its conduction-band bottom 0.26 eV above r²SCAN's, whose gap is 2.69 eV with the supercell's settings. These values leave out spin–orbit coupling, which hardly changes the ground state's gap. Unless it is said below, a deep level stays put while those edges move, so its depth changes by that edge's shift.", "The level (0/−2) takes more than one electron at once (negative U), and there the charge −1 lies 0.51 eV higher.", "At a charge of −2, it has 1 Sn at 2.05 Å, 3 Ca at 2.18 to 2.43 Å and 1 O at 2.39 Å, and one O atom has moved 1.0 Å away from it. At a charge of 0, it has 1 O at 1.51 Å, and one O atom has moved 0.9 Å away from it.", "These energies put the crystal 51 meV per atom above its competing phases of other formulas, so it is taken as level with them, which narrows the chemical potentials' range or fixes them. From its element at 0 K, whatever else that would form, it costs 1.10 eV less.", "No run was made at a positive charge, since the search stops where PBEsol shows no level of the defect's own for more holes, so such a state isn't ruled out.", "O₂ is taken as no richer than at 1000 K and 1 bar, and all else is at 0 K. With the Fermi level less than 0.26 eV below the conduction-band bottom its energy is below zero, so it would form until it had pushed the Fermi level back. No growth is in equilibrium with so unstable a crystal. Its own atoms' chemical potentials are on average 0.05 eV higher than those that are used, and one element's may be many times that, which would shift the formation energies, but not the levels.", "The remaining notes are on the crystal's structure and ground state.", "The crystal lies 77 meV per atom above another structure of this formula, a measured one (COD 1529022) in space group Pbam."], "on_the_method": {"known_error": "This sort of defect wasn't checked systematically, but donors' levels deeper than 0.1 eV were 0.4 eV from measured ones on average, and anion vacancies' 0.6 eV; formation energies were 0.5 eV off for Schottky and Frenkel pairs, nearly all in halides, and a like calculation of neutral oxygen vacancies was 0.8 eV off."}}, "run_times": {"this_property": ["Our DFT code, r²SCAN single point (14 atoms, 48 k-points): 10 s on 4 vCPUs (AMD EPYC).", "Our DFT code, HSE06 single point with band energies (14 atoms, 48 k-points, bands at 2 k-points): 51 s on 16 vCPUs (AMD EPYC).", "Our DFT code, r²SCAN single point with band energies (14 atoms, 5×5×5 k-mesh, bands at 4 k-points): 15 s on 4 vCPUs (AMD EPYC).", "Our DFT code, r²SCAN DFPT Γ-point phonons, permittivity and Born charges with their ground state (14 atoms, 48 k-points, further k-points of its own for the field's response): 21 s on 16 vCPUs (AMD EPYC).", "pydefect, finite-size charge corrections, 6 runs: 2 s each on 4 vCPUs (AMD EPYC), summing to 12 s.", "Its runs, timed or not, include those on the perfect crystal, and any on an element, but not those behind its hull of competing phases."]}}